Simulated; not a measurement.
{"film": "amorphous Ga–Zn oxide (Ga:Zn = 1:5)", "defect": "one added H", "series": "Added H atoms in amorphous Ga–Zn oxide (Ga:Zn = 1:5), from site to site", "method": "Plane-wave PAW DFT in our DFT code, at the one k-point (¼, ¼, ¼) and at the film's own fixed lattice. r²SCAN found the structures, with the middle of a smooth cutoff at 330 eV in the searches and then at 540 eV. HSE06, DD-PBE0 and HISS are single points at those structures, at 510 eV. DD-PBE0 has 1/ε∞ = 0.288 of exact exchange, by the film's calculated ε∞, and HISS is a double range-separated hybrid. An even number of electrons was relaxed without spin, and then tested for a lower magnetic state in r²SCAN, but in the hybrids only at saddles with a narrow gap. \"HSE06, relaxed\" is no single point, but has each structure converged again in HSE06. At each charge DFT relaxed starting structures about the site, and for a full shell that stayed there a learned potential proposed more. The lowest form at the site was taken, which needn't be the lowest in the cell. Where hops were searched, it then settled, step by step, into any lower minimum that it reaches with its electrons kept, either over less than 0.2 eV or, if that minimum is no hop away, by a way no higher than its lowest hop. Values are for the settled form unless they say otherwise. H was searched throughout one sphere, of radius 3.5 Å about an O, so its forms lie at different places. At +1 it's a hydroxyl. At −1 it was searched as H⁻ on metal, and separately as a hydroxyl beside two electrons that metals trap within 4.2 Å of the H, and a level takes the lower of those in each method unless it says otherwise. That second search mostly began by drawing two metals together as the O between them made way. It had no learned potential, hops or settling, so how fast its form arises is unknown, and charge 0 wasn't started from it. A hop moves an O or H by over 1.5 Å to another site, or changes what an H is bonded to. It keeps any trapped electrons at every minimum and saddle on its way, and in r²SCAN has a barrier back of at least 0.15 eV. Its barrier is r²SCAN's highest saddle over the start, with no zero-point energy or correction for images. Where it has several, those within 0.1 eV of that one were tested too, and some lower ones, as where its prefactor is large. Its rate adds the waiting time over any of them that lengthens the wait by a quarter or more in some method. An untested one may still be the slowest. A rate is along that one way, and counts no time in any minimum but the start. A hop's end may fall further. A single hop may be undone, so these aren't the activation energies of diffusion. Climbing-image nudged elastic bands (NEBs) ran towards the likeliest neighbouring minima. A saddle was sought at each hump, and any that converged was relaxed down both sides, until saddles, or NEBs with no hump, joined the two ends, or a few rounds had run. The lowest hops found are given, with each sort of end in turn. Rates are from harmonic transition-state theory with quantum modes and no thermal expansion, times Skodje and Truhlar's tunnelling factor for a parabolic barrier. A prefactor is one saddle's rate divided by exp(−barrier/kT), so it includes the zero-point energy, which the barrier leaves out. Every method's rate has r²SCAN's prefactor, in which any other mode within 15 cm⁻¹ of zero counts as 15. The modes are the whole cell's, at the lower cutoff. Structures and charges are r²SCAN's. In, Ga and Zn count as bonded to O within 2.65, 2.35 and 2.5 Å, and to H within 2.45, 2.2 and 2.25. A bond to O is broken or made if it passes that by 0.15 Å on both sides. Coordinates are in Å from the O, the vacant site, the H or the middle of two H.", "film's_making": "The film is modelled by 7 cubic, periodic and stoichiometric cells of 150 atoms, with no surface and no hydrogen of their own. A learned potential cooled each from a melt, at 30 K/ps from 1,900 to 700 K, at no pressure. Most compositions were cooled more slowly, but those like this one then tend to crystallise. 1 more of this film's cells was dropped for beginning to crystallise. r²SCAN relaxed the cells to zero pressure, though a cube keeps a shear stress of about 1 GPa, and aged them: it put a vacancy (neutral, and +2) or a proton at each O, or a hydride beside each metal atom, relaxed, undid that and relaxed again, and kept any form that was over 0.04 eV lower with no O–O or metal–metal bond. A wider search can still find lower ones. A sputtered or ALD film isn't made so, and its structure may differ.", "known_errors": "At 34 sites r²SCAN's search was repeated with twice the effort and another seed. Of their 50 lowest barriers, 37 stayed within 0.05 eV. The rest moved by a median of 24%, and three several-fold, mostly as the defect began in another form. At the full cutoff and with opposite finite differences, 12 hops' r²SCAN prefactors moved by 0.08 of a decade (root mean square; 20%), but the harmonic approximation itself wasn't tested. Converged again in cells eight times as large, in r²SCAN at the lower cutoff, 61 barriers moved by 0.10 eV (root mean square; 12% of their mean), and most where the defect rearranges the film widely. Nine more had saddles whose filled level lay over r²SCAN's conduction edge or within 0.3 eV of it, and at least four of those ionised. Even with their electrons kept at the defect, the nine fell by 25% on average (17% in HSE06 at those structures), and two by over 75%. At the same structures, 31 r²SCAN barriers differed in VASP by 0.05 eV (root mean square; 6%). Against the RPA at the same structures, 36 barriers of defects with H were on average 12% lower in r²SCAN, and 7 to 8% in HSE06 and DD-PBE0, while HISS's scattered by 12%. For 24 of bare vacancies, the root mean square difference was 5% in HSE06 and DD-PBE0, 10% in r²SCAN and 14% in HISS. ", "lab_check": "We found no measurement of single hops in a film, or of H⁻'s, so only H⁺'s long-range diffusion was tested. For H⁺ in crystalline In₂O₃, HSE06's diffusivity at 450 °C was 6 times the measured one, within our bar of 30 times, but its activation energy was 44% (0.21 eV) too high, which misses our bar of 25%. In amorphous InGaZnO₄, HSE06's diffusivity (a geometric mean of eight cells) was off from four measured ones by a factor of 12 (from the logarithms' root mean square), within the bar of 30, being about 12 times too low at 100 °C and 19 times too high at 400. Its activation energy was 54% (0.44 eV) over the slope through those four, which misses the bar of 25%, and the other methods' were 46 to 68% over. The search was widened after the first comparison, in which HSE06 had a factor of 14 and 61%. The four are from one study, by way of a later paper's figure, of films rich in H whose ratio we took to be 1:1:1, and don't lie on one line: deuterium's slope up to 200 °C is 0.89 eV, and H's from 300 °C is 1.29. In crystalline ZnO, where we set no bar as measured slopes disagree, HSE06's diffusivity at 300 °C was about 85 times two measured ones, which traps may lower. Models of films' anneals and transistors' drift that were built on like calculations have missed their tests against measurements.", "cell": {"atoms": "Ga12 Zn60 O78", "side_Å": 12.41, "film's_density_g/cm³": 5.27}, "site": "cell 3, site 84, an O that was chosen at random, apart from its cell's others", "charges": [{"charge": "+1", "start": {"hydrogen_is": "a hydroxyl", "hydrogen": [{"nearest_O_Å": 0.969, "next_O_Å": 2.77, "between_those_O_Å": 3.17, "nearest_O's_metals": "Ga at 1.93 Å (4 O), Zn at 2.07 Å (4 O), Zn at 2.31 Å (5 O)", "Bader_charge_e": 0.6}]}, "search": "16 relaxations at neighbouring places, 21 NEBs and 25 saddles", "hops": [{"hop": "the proton moves to another O", "saddles_on_the_way": 1, "H_moves_Å": [2.55], "film's_change": {"furthest_move": "Zn by 0.33 Å", "bonds_made": "1 Zn–O"}, "saddle": {"its_unstable_mode_moves_most": "H", "hydrogen": [{"nearest_O_Å": 1.197, "next_O_Å": 1.31, "between_those_O_Å": 2.46, "nearest_O's_metals": "Zn at 1.94 Å (4 O), Zn at 1.98 Å (4 O), Zn at 2.08 Å (4 O)", "Bader_charge_e": 0.62}], "atoms_within_3.5_Å_of_the_moving_H_xyz": "H 0.00 0.00 0.00; O -1.02 0.38 -0.50; O 0.77 -0.70 0.79; Zn -1.45 -1.51 -0.33; Zn -1.16 2.02 0.61; Zn -0.81 -0.74 2.34; Ga 1.39 -2.32 0.07; O -0.65 1.26 2.36; O -0.02 -2.60 -1.10; Zn 1.91 -0.49 2.41; Zn -2.64 0.84 -1.72; O -1.45 -2.53 1.50", "imaginary_wavenumber_cm⁻¹": 1092}, "end": {"hydrogen_is": "a hydroxyl", "hydrogen": [{"nearest_O_Å": 0.971, "next_O_Å": 2.66, "between_those_O_Å": 3.4, "nearest_O's_metals": "Zn at 2.03 Å (5 O), Zn at 2.04 Å (4 O), Zn at 2.04 Å (4 O)", "Bader_charge_e": 0.6}]}, "end_over_the_start_eV": {"r²SCAN": 0.09, "HSE06": 0.06, "DD-PBE0": 0.06, "HISS": 0.07, "HSE06, relaxed": 0.06}, "barrier_eV": {"r²SCAN": 0.73, "HSE06": 0.72, "DD-PBE0": 0.73, "HISS": 0.75, "HSE06, relaxed": 0.72}, "barrier's_range_across_methods": {"eV": 0.03, "percent_of_their_mean": 4}, "zero-point_change_eV": -0.11, "rates": {"100 °C": {"prefactor_THz": 500.0, "log10_of_the_rate_per_second": {"r²SCAN": 4.8, "HSE06": 5.0, "DD-PBE0": 4.8, "HISS": 4.5, "HSE06, relaxed": 4.9}, "range_in_decades": 0.4, "H's_rate_over_D's": 6.0}, "250 °C": {"prefactor_THz": 120.0, "log10_of_the_rate_per_second": {"r²SCAN": 7.0, "HSE06": 7.1, "DD-PBE0": 7.0, "HISS": 6.8, "HSE06, relaxed": 7.1}, "range_in_decades": 0.3, "H's_rate_over_D's": 3.4}, "400 °C": {"prefactor_THz": 58.0, "log10_of_the_rate_per_second": {"r²SCAN": 8.3, "HSE06": 8.4, "DD-PBE0": 8.3, "HISS": 8.1, "HSE06, relaxed": 8.4}, "range_in_decades": 0.2, "H's_rate_over_D's": 2.6}}}, {"hop": "the proton moves to another O", "saddles_on_the_way": 1, "H_moves_Å": [1.72], "film's_change": {"furthest_move": "O by 0.83 Å", "move_over_0.5_Å": "1 O", "bonds_broken": "1 Zn–O"}, "saddle": {"its_unstable_mode_moves_most": "H", "hydrogen": [{"nearest_O_Å": 1.207, "next_O_Å": 1.3, "between_those_O_Å": 2.49, "nearest_O's_metals": "Zn at 1.96 Å (4 O), Zn at 1.98 Å (4 O), Zn at 2.14 Å (4 O)", "Bader_charge_e": 0.61}], "atoms_within_3.5_Å_of_the_moving_H_xyz": "H 0.00 0.00 0.00; O 1.03 0.46 -0.44; O -0.94 -0.64 0.62; Zn 2.01 -1.18 0.08; Zn -0.31 -0.58 2.47; Ga -0.80 -2.43 0.13; Zn 1.27 2.19 0.79; Zn 1.11 0.69 -2.39; O 1.42 -1.42 2.00; O 0.84 -2.63 -0.71; O -0.47 2.77 1.32", "imaginary_wavenumber_cm⁻¹": 1015}, "end": {"hydrogen_is": "a hydroxyl", "hydrogen": [{"nearest_O_Å": 0.977, "next_O_Å": 2.44, "between_those_O_Å": 3.34, "nearest_O's_metals": "Zn at 1.99 Å (4 O), Zn at 2.04 Å (4 O), Zn at 2.35 Å (4 O)", "Bader_charge_e": 0.6}]}, "end_over_the_start_eV": {"r²SCAN": 0.66, "HSE06": 0.63, "DD-PBE0": 0.63, "HISS": 0.66, "HSE06, relaxed": 0.63}, "barrier_eV": {"r²SCAN": 1.01, "HSE06": 1.02, "DD-PBE0": 1.07, "HISS": 1.21, "HSE06, relaxed": 1.02}, "barrier's_range_across_methods": {"eV": 0.2, "percent_of_their_mean": 19}, "zero-point_change_eV": -0.15, "rates": {"100 °C": {"prefactor_THz": 3400.0, "log10_of_the_rate_per_second": {"r²SCAN": 1.9, "HSE06": 1.8, "DD-PBE0": 1.1, "HISS": -0.8, "HSE06, relaxed": 1.8}, "range_in_decades": 2.7, "H's_rate_over_D's": 5.2}, "250 °C": {"prefactor_THz": 750.0, "log10_of_the_rate_per_second": {"r²SCAN": 5.2, "HSE06": 5.1, "DD-PBE0": 4.6, "HISS": 3.2, "HSE06, relaxed": 5.1}, "range_in_decades": 1.9, "H's_rate_over_D's": 3.2}, "400 °C": {"prefactor_THz": 360.0, "log10_of_the_rate_per_second": {"r²SCAN": 7.0, "HSE06": 6.9, "DD-PBE0": 6.6, "HISS": 5.5, "HSE06, relaxed": 6.9}, "range_in_decades": 1.5, "H's_rate_over_D's": 2.5}}}, {"hop": "the proton moves to another O", "saddles_on_the_way": 1, "H_moves_Å": [1.92], "film's_change": {"furthest_move": "Zn by 1.38 Å", "move_over_0.5_Å": "2 Zn and 4 O", "bonds_broken": "5 Zn–O", "bonds_made": "3 Zn–O"}, "saddle": {"its_unstable_mode_moves_most": "H", "hydrogen": [{"nearest_O_Å": 1.135, "next_O_Å": 1.33, "between_those_O_Å": 2.45, "nearest_O's_metals": "Ga at 1.93 Å (4 O), Zn at 2.11 Å (4 O), Zn at 2.15 Å (4 O), Zn at 2.48 Å (4 O)", "Bader_charge_e": 0.64}], "atoms_within_3.5_Å_of_the_moving_H_xyz": "H 0.00 0.00 0.00; O 0.37 -1.05 -0.23; O -0.50 1.10 0.55; Zn 1.83 -0.71 1.26; Zn -0.93 -1.83 1.29; Zn -1.24 1.90 -1.12; Zn -1.41 -1.28 -1.94; Zn 0.89 2.27 1.35; Ga -2.15 1.13 1.46; O -1.51 0.50 -2.36; Ga 1.24 -2.44 -1.24; O 0.56 -1.65 2.48; O 1.81 0.86 2.40; O -2.49 -0.65 1.84; O 1.82 2.80 -0.20; O -3.05 1.66 -0.06", "imaginary_wavenumber_cm⁻¹": 574}, "end": {"hydrogen_is": "a hydroxyl", "hydrogen": [{"nearest_O_Å": 0.987, "next_O_Å": 1.78, "between_those_O_Å": 2.77, "nearest_O's_metals": "Ga at 1.93 Å (4 O), Zn at 2.04 Å (4 O), Zn at 2.06 Å (4 O)", "Bader_charge_e": 0.62}]}, "end_over_the_start_eV": {"r²SCAN": 0.8, "HSE06": 0.84, "DD-PBE0": 0.86, "HISS": 0.9, "HSE06, relaxed": 0.84}, "barrier_eV": {"r²SCAN": 1.09, "HSE06": 1.17, "DD-PBE0": 1.21, "HISS": 1.25, "HSE06, relaxed": 1.17}, "barrier's_range_across_methods": {"eV": 0.16, "percent_of_their_mean": 13}, "zero-point_change_eV": -0.12, "rates": {"100 °C": {"prefactor_THz": 1700.0, "log10_of_the_rate_per_second": {"r²SCAN": 0.5, "HSE06": -0.5, "DD-PBE0": -1.0, "HISS": -1.7, "HSE06, relaxed": -0.6}, "range_in_decades": 2.1, "H's_rate_over_D's": 3.7}, "250 °C": {"prefactor_THz": 610.0, "log10_of_the_rate_per_second": {"r²SCAN": 4.2, "HSE06": 3.5, "DD-PBE0": 3.2, "HISS": 2.7, "HSE06, relaxed": 3.5}, "range_in_decades": 1.5, "H's_rate_over_D's": 2.6}, "400 °C": {"prefactor_THz": 340.0, "log10_of_the_rate_per_second": {"r²SCAN": 6.3, "HSE06": 5.8, "DD-PBE0": 5.5, "HISS": 5.2, "HSE06, relaxed": 5.8}, "range_in_decades": 1.2, "H's_rate_over_D's": 2.2}}}]}, {"charge": "−1", "start": {"hydrogen_is": "H on metal", "hydrogen": [{"nearest_O_Å": 2.607, "its_metals": "Zn at 1.62 Å (3 O), Zn at 1.76 Å (4 O)", "Bader_charge_e": -0.42}]}, "search": "22 relaxations at neighbouring places, 17 NEBs and 19 saddles", "ionising": "It can give electrons to the conduction band, as it becomes a hydroxyl. In r²SCAN the lowest such way found has its top 1.62 eV over the start. That is only an upper bound, and has no rate, since the band lies well over its true edge at this k-point.", "hops": [{"hop": "H moves among the metals", "saddles_on_the_way": 3, "H_moves_Å": [3.0], "film's_change": {"furthest_move": "Zn by 2.06 Å", "move_over_0.5_Å": "2 Zn and 1 O", "bonds_broken": "1 Zn–O", "bonds_made": "3 Zn–O"}, "saddle": {"its_unstable_mode_moves_most": "H", "hydrogen": [{"nearest_O_Å": 2.678, "its_metals": "Zn at 1.67 Å (4 O), Zn at 2.21 Å (4 O)", "Bader_charge_e": -0.44}], "atoms_within_3.5_Å_of_the_moving_H_xyz": "H 0.00 0.00 0.00; Zn 0.43 -1.56 -0.40; Zn 1.61 0.93 -1.20; O 1.71 -0.95 -1.83; O 1.36 -1.80 1.48; O -1.01 -1.58 -2.01; O 0.68 2.55 -0.79; O 1.70 1.07 1.92; Zn 0.61 -0.35 2.77; Zn -2.25 -0.09 -1.97; Zn 0.75 2.64 1.25; O -2.75 1.13 -0.61; Zn -1.54 2.67 -0.41; Zn 2.89 -0.54 1.28; Zn 0.27 -0.69 -3.15; O -1.12 2.99 1.39; O -0.95 0.92 -3.22", "imaginary_wavenumber_cm⁻¹": 121}, "end": {"hydrogen_is": "H on metal", "hydrogen": [{"nearest_O_Å": 2.612, "its_metals": "Zn at 1.65 Å (3 O), Zn at 1.77 Å (4 O)", "Bader_charge_e": -0.43}]}, "end_over_the_start_eV": {"r²SCAN": 0.82, "HSE06": 0.9, "DD-PBE0": 0.89, "HISS": 0.94, "HSE06, relaxed": 0.9}, "barrier_eV": {"r²SCAN": 0.99, "HSE06": 1.07, "DD-PBE0": 1.07, "HISS": 1.14, "HSE06, relaxed": 1.07}, "barrier's_range_across_methods": {"eV": 0.16, "percent_of_their_mean": 15}, "zero-point_change_eV": -0.04, "rates": {"100 °C": {"prefactor_THz": 25.0, "log10_of_the_rate_per_second": {"r²SCAN": 0.1, "HSE06": -1.1, "DD-PBE0": -1.1, "HISS": -2.0, "HSE06, relaxed": -1.1}, "range_in_decades": 2.1, "H's_rate_over_D's": 1.3}, "250 °C": {"prefactor_THz": 21.0, "log10_of_the_rate_per_second": {"r²SCAN": 3.8, "HSE06": 3.0, "DD-PBE0": 3.0, "HISS": 2.3, "HSE06, relaxed": 3.0}, "range_in_decades": 1.5, "H's_rate_over_D's": 1.2}, "400 °C": {"prefactor_THz": 19.0, "log10_of_the_rate_per_second": {"r²SCAN": 5.9, "HSE06": 5.3, "DD-PBE0": 5.2, "HISS": 4.7, "HSE06, relaxed": 5.3}, "range_in_decades": 1.2, "H's_rate_over_D's": 1.2}}}, {"hop": "from H on metal to a hydroxyl", "saddles_on_the_way": 1, "H_moves_Å": [2.01], "film's_change": {"furthest_move": "O by 0.90 Å", "move_over_0.5_Å": "3 O and 2 Zn", "bonds_broken": "1 Ga–O and 2 Zn–O"}, "saddle": {"its_unstable_mode_moves_most": "H", "hydrogen": [{"nearest_O_Å": 1.411, "next_O_Å": 2.74, "between_those_O_Å": 2.74, "nearest_O's_metals": "Zn at 1.95 Å (4 O), Zn at 1.97 Å (5 O), Zn at 1.99 Å (4 O)", "its_metals": "Zn at 1.82 Å (3 O), Zn at 1.87 Å (2 O)", "Bader_charge_e": -0.01}], "atoms_within_3.5_Å_of_the_moving_H_xyz": "H 0.00 0.00 0.00; O 0.03 0.18 -1.40; Zn 1.73 -0.18 0.53; Zn -0.79 -0.42 1.64; Zn 0.11 -1.76 -1.73; Zn -1.14 1.80 -1.42; O -1.78 -1.83 -1.00; O 2.07 -1.90 -0.59; Zn 1.49 1.13 -2.30; O 2.75 0.94 -0.79; O -2.65 0.01 1.79; O -1.40 2.89 0.11", "imaginary_wavenumber_cm⁻¹": 1232}, "end": {"hydrogen_is": "a hydroxyl", "hydrogen": [{"nearest_O_Å": 0.986, "next_O_Å": 2.64, "between_those_O_Å": 2.74, "nearest_O's_metals": "Zn at 2.00 Å (4 O), Zn at 2.10 Å (5 O), Zn at 2.20 Å (4 O)", "Bader_charge_e": 0.51}], "trapped_electrons": {"of_the_highest_filled_level": "Zn with 2 O has 23% (and gains 0.60 e), Zn with 3 O has 19% (and gains 0.51 e)", "closest_of_those_metals": "Zn–Zn at 2.52 Å, against 5.60 in the perfect film"}}, "end_over_the_start_eV": {"r²SCAN": 0.38, "HSE06": 0.27, "DD-PBE0": 0.32, "HISS": 0.4, "HSE06, relaxed": 0.27}, "barrier_eV": {"r²SCAN": 1.09, "HSE06": 1.12, "DD-PBE0": 1.18, "HISS": 1.32, "HSE06, relaxed": 1.12}, "barrier's_range_across_methods": {"eV": 0.23, "percent_of_their_mean": 20}, "zero-point_change_eV": -0.06, "rates": {"100 °C": {"prefactor_THz": 230.0, "log10_of_the_rate_per_second": {"r²SCAN": -0.4, "HSE06": -0.7, "DD-PBE0": -1.6, "HISS": -3.5, "HSE06, relaxed": -0.8}, "range_in_decades": 3.1, "H's_rate_over_D's": 3.5}, "250 °C": {"prefactor_THz": 85.0, "log10_of_the_rate_per_second": {"r²SCAN": 3.4, "HSE06": 3.2, "DD-PBE0": 2.6, "HISS": 1.2, "HSE06, relaxed": 3.1}, "range_in_decades": 2.2, "H's_rate_over_D's": 2.1}, "400 °C": {"prefactor_THz": 59.0, "log10_of_the_rate_per_second": {"r²SCAN": 5.6, "HSE06": 5.4, "DD-PBE0": 4.9, "HISS": 3.9, "HSE06, relaxed": 5.4}, "range_in_decades": 1.7, "H's_rate_over_D's": 1.8}}}]}], "note_on_the_runs": "A run of rough relaxations has up to four, with the time of all and the steps of the longest.", "run_times": ["rough r²SCAN relaxations of a search, in our DFT code, 10 runs (151 atoms): 143 to 1,816 s each on 4 vCPUs (AMD EPYC, Intel Xeon).", "rough r²SCAN bands, with their saddles and descents, in our DFT code, 30 runs (151 atoms): 223 to 3,677 s each on 8 vCPUs (AMD EPYC, Intel Xeon).", "rough r²SCAN bands, with their saddles and descents, in our DFT code, 8 runs (151 atoms): 237 to 2,414 s each on 4 vCPUs (AMD EPYC, Intel Xeon).", "r²SCAN saddle search and single point, in our DFT code, 6 runs (151 atoms): 174 to 428 s each on 8 vCPUs (AMD EPYC, Intel Xeon).", "single points in HSE06, DD-PBE0, HISS, with the search for lower states, in our DFT code, 7 runs (151 atoms): 514 to 976 s each on 16 vCPUs (AMD EPYC, Intel Xeon).", "HSE06 saddle search and single point, in our DFT code, 2 runs (151 atoms): 513 to 622 s each on 16 vCPUs (AMD EPYC).", "r²SCAN relaxation and single point, in our DFT code, 5 runs (151 atoms): 147 to 183 s each on 8 vCPUs (AMD EPYC).", "HSE06 relaxation and single point, in our DFT code, 4 runs (151 atoms): 327 to 467 s each on 16 vCPUs (AMD EPYC, Intel Xeon).", "the whole cell's rough r²SCAN force constants, by finite differences, in our DFT code, 7 runs (151 atoms): 149 to 173 s each on one H100.", "single points in HSE06, DD-PBE0, HISS, with the search for lower states, in our DFT code, 3 runs (151 atoms): 48 to 57 s each on one H100.", "HSE06 saddle search and single point, in our DFT code, 3 runs (151 atoms): 21 to 26 s each on one H100.", "HSE06 relaxation and single point, in our DFT code (151 atoms): 21 s on one H100."]}